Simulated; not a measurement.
{"formula": "PuP2IO8", "space_group": "C2/m", "property": "relaxed structure and formation energy", "method": {"name": "r²SCAN+U (U = 1 eV on Pu)", "program": "dft", "known_error": "On 18 oxides and halides of Np and Pu in our tests, each left out of the fit of its elements' energies, it missed measured formation enthalpies by 0.04 eV per atom on average, but, partly against estimated enthalpies, it put some halides 0.05 to 0.27 too low."}, "notes": ["The values with spin–orbit coupling rest on a further run, with no atom moved and the spins started along c. All the others leave it out.", "The hull is built from a list of measured and predicted phases of these elements, in the same method. Most of those were relaxed by a learned potential and then loosely by DFT, which in a few left the potential's cell as it was.", "The energies of the metals with a U, and of O₂, F₂ and Cl₂, each have a shift that is fitted to measured formation enthalpies.", "The density takes Pu's mass number as 244.", "A label such as O1 counts that element's sites, in the structure's order.", "Our list of phases has no other structure of this formula, so none was compared.", "The moments on plutonium are the spins alone, without the orbital moment, which opposes the spin and is usually as large or larger. The real moments on plutonium, and their order, may be quite different, or they may vanish.", "Plutonium has no stable isotope, so this crystal is radioactive.", "Its gap is called direct or indirect in the zone of the magnetic cell, which is twice as large as the crystal's primitive cell and folds its bands.", "The formation energy isn't corrected for spin–orbit coupling.", "In our tests on NpO₂ and PuO₂, the gap in r²SCAN+U was 0.9 to 1.4 eV too narrow (against the measured gaps in McCleskey et al., J. Appl. Phys. 113, 013515, 2013).", "r²SCAN+U can choose the wrong magnetic order, or give one to a crystal that really has none."], "caution": "Some of these results are doubtful; see the notes after them.", "structure": {"cell": {"a": 9.539, "b": 5.782, "c": 8.75, "beta": 106.49}, "sites": [["Pu", "2a", 0, 0, 0], ["P", "4i", 0.299, 0, 0.8006], ["I", "2c", 0, 0, 0.5], ["O", "4i", 0.1836, 0, 0.8908], ["O", "4i", 0.2231, 0, 0.6149], ["O", "8j", 0.108, 0.2815, 0.1653]], "relaxed_in": "r²SCAN+U (U = 1 eV on Pu)", "before_relaxation": {"source": "a calculated one from the Alexandria database", "space_group": "C2/m", "cell": {"a": 9.677, "b": 5.635, "c": 9.286, "beta": 106.76}, "sites": [["Pu", "2a", 0, 0, 0], ["P", "4i", 0.2863, 0, 0.8055], ["I", "2c", 0, 0, 0.5], ["O", "4i", 0.1664, 0, 0.8854], ["O", "4i", 0.2229, 0, 0.6321], ["O", "8j", 0.1181, 0.2762, 0.1489]]}}, "values": {"formation_energy_eV_per_atom": -2.327, "energy_above_hull_meV_per_atom": 66, "band_gap_eV": 0.68, "gap_is_direct": false, "least_direct_gap_eV": 0.7, "density_g_per_cm3": 4.03, "volume_Å3_per_atom": 19.28, "magnetic_order": "antiferromagnetic", "kind_of_order_is_decided_in_this_method": true, "net_moment_μB_per_formula_unit": 0.0, "band_gap_with_spin_orbit_eV": 0.6, "dimensions_of_bonding": 3, "is_polar": false, "nearest_neighbours_Å": {"P–O": 1.52, "I–O": 2.08, "Pu–O": 2.22}, "neighbours": {"Pu": "6 O (2 at 2.22 and 4 at 2.23 Å) [PuO₆ octahedron, angles 86 to 94°]", "P": "4 O (2 at 1.52, 1 at 1.53 and 1 at 1.58 Å)", "I": "2 O at 2.08 Å (180° apart)", "O1": "1 P at 1.53 Å and 1 Pu at 2.22 Å", "O2": "1 P at 1.58 Å and 1 I at 2.08 Å (P–O–I 127°)", "O3": "1 P at 1.52 Å and 1 Pu at 2.23 Å"}, "lowest_mixture_of_other_formulas": [{"formula": "PuP2O7", "space_group": "P2_12_12_1", "share_of_atoms": 0.833, "formation_energy_eV_per_atom": -2.826, "structure_is_by_analogy": true}, {"formula": "I2O5", "space_group": "P2_1/c", "share_of_atoms": 0.117, "formation_energy_eV_per_atom": -0.327, "structure_is_from": "the Materials Project"}, {"formula": "I2", "share_of_atoms": 0.05}], "energy_above_that_mixture_meV_per_atom": 66}, "notes_on_the_results": {"notes": ["DFT reaches this structure both by itself and after a learned potential has taken the relaxation's first steps. No distortion of lower symmetry was looked for, except any that an order of spins or orbitals brings, so the crystal may be unstable against one.", "Through its 6 O, Pu shares corners with 6 P. Through its 4 O, P shares corners with 3 Pu. That count leaves out I.", "The formation energy is relative to Pu's fitted energy, black P (measured enthalpies usually start from red P or else from white P, which lies higher), solid I₂ and O₂'s fitted energy.", "Occupations of the f shells' natural orbitals, out of 1 for each spin, with U = 1 eV on Pu: Pu, majority 0.99 × 4, 0.15, 0.12, 0.06 and minority 0.11, 0.09, 0.08, 0.05, 0.04, 0.03, 0.00. These 5f orbitals are found without spin–orbit coupling, which would mix them, so the real states are combinations of them.", "The electrons with a U may settle in several states, and this is the lowest that a search found in this cell.", "Spin–orbit coupling changes the gap by at most a third, and on average narrows the direct gaps by under a third of the least one, so the bands are taken not to be inverted by it."]}, "run_times": {"relaxation_and_ground_state": ["The learned potential PET-OMat, first guess at the structure, which DFT may not use (12 atoms): 7 s on 4 vCPUs (AMD EPYC).", "r²SCAN+U single point, 10 runs (spin-polarised): from 46 s (12 atoms, 32 k-points) to 6.9 min (12 atoms, 90 k-points, light settings) on 4 vCPUs (Intel Xeon), summing to 23 min.", "r²SCAN+U single point, 11 runs (spin-polarised): from 32 s (24 atoms, 45 k-points, light settings) to 3.7 min (24 atoms, 120 k-points) on 16 vCPUs (Intel Xeon), summing to 12 min.", "r²SCAN+U search for the lowest filling of the orbitals, 3 runs (spin-polarised, light settings): from 58 s (24 atoms, 6 k-points) to 69 s (12 atoms, 15 k-points) on 4 vCPUs (Intel Xeon), summing to 3.1 min.", "r²SCAN+U relaxation, 4 runs (12 atoms, spin-polarised): from 17 s (48 k-points, 2 steps) to 6.6 min (192 k-points, 15 steps) on 16 vCPUs (Intel Xeon), summing to 9.2 min.", "r²SCAN+U single point with band energies, 3 runs (24 atoms, spin-polarised): from 69 s (30 k-points, bands at 14 k-points) to 4.7 min (120 k-points, bands at 178 k-points) on 16 vCPUs (Intel Xeon), summing to 10 min.", "r²SCAN+U+SOC single point with band energies, 2 runs (24 atoms, 30 k-points): 8.2 min (bands at 14 k-points) and 43 min (with a search for the band edges over many further k-points) on 16 vCPUs (Intel Xeon).", "Together these used 24 vCPU-hours."]}}